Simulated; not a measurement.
{"formula": "CsPu2Br5", "space_group": "Immm", "property": "magnetic ground state among collinear orders", "method": {"name": "r²SCAN+rVV10", "program": "dft", "known_error": "On compounds of Ce, Yb and the actinides in our tests, it told rightly whether a magnet has a net moment or is an antiferromagnet in 29 of 41, and gave moments to 30 of 43 that have no magnetic order."}, "notes": ["The moments are spins alone, and a site's is that within a sphere whose radius is about 0.4 of its atom's shortest bond.", "The values with spin–orbit coupling rest on a further run, with no atom moved and the spins started along c. All the others leave it out. A small change in an actinide's spin doesn't show that the coupling matters little.", "A partly filled 5f shell has several states in r²SCAN, and a calculation can end in one that is up to 0.1 eV per atom above the lowest, with another gap and another ranking of the magnetic orders. In our tests, r²SCAN's volumes for metals with moments on plutonium ran from 6% too small to 10% too large. In our tests, r²SCAN put plutonium's dihalides, Pu₂Cl₅ and Pu₂Br₅ 50 to 150 meV per atom below mixtures of the metal and the trihalide. That is doubtful, since a study of the phase diagram of Pu and PuCl₃ found no lower chloride (Los Alamos report LADC-5728).", "The moments on plutonium are the spins alone, without the orbital moment, which opposes the spin and is usually as large or larger. The real moments on plutonium, and their order, may be quite different, and in many such metals they vanish. With five 5f electrons plutonium's real moment is about 1 μB at most, and with six it is zero, so a larger spin here doesn't mean a larger real moment.", "r²SCAN puts the filled 5f levels of plutonium too high and the empty ones too low, so the real gap may be much wider than r²SCAN's, as it was by 1.5 to 2 eV in our tests of three dioxides."], "caution": "Some of these results are doubtful; see the notes after them.", "values": {"magnetic_order": "ferromagnetic", "kind_of_order_is_decided_in_this_method": false, "net_moment_μB_per_formula_unit": 12.0, "magnetisation_T": 0.52, "site_moments_μB": {"Pu": 5.49}, "with_spin_orbit": {"sizes_of_spin_moments_μB": {"Pu": 5.31}, "net_spin_moment_μB_per_formula_unit": 11.74}, "without_it_on_the_same_k_points": {"sizes_of_spin_moments_μB": {"Pu": 5.49}, "net_spin_moment_μB_per_formula_unit": 12.0}, "list_of_orders": [{"order": "parallel spins", "energy_meV_per_magnetic_atom": 0}, {"order": "spins opposed in none of the Pu–Pu pairs at 4.47 Å, none at 4.81 Å and all at 5.98 Å", "energy_meV_per_magnetic_atom": 3.5}, {"order": "spins opposed in none of the Pu–Pu pairs at 4.47 Å, half at 4.81 Å and none at 5.98 Å", "energy_meV_per_magnetic_atom": 6.7}, {"order": "spins opposed in none of the Pu–Pu pairs at 4.47 Å, half at 4.81 Å and all at 5.98 Å", "energy_meV_per_magnetic_atom": 9.4}]}, "structure": {"cell": {"a": 4.466, "b": 7.626, "c": 15.776}, "sites": [["Cs", "2a", 0, 0, 0], ["Pu", "4j", 0.5, 0, 0.3106], ["Br", "2d", 0.5, 0, 0.5], ["Br", "8l", 0, 0.263, 0.347]], "relaxed_in": "r²SCAN+rVV10", "starting_structure": "a calculated one from the Alexandria database"}, "ground_state": {"method": "r²SCAN+rVV10", "program": "dft", "energy_above_hull_meV_per_atom": 0}, "notes_on_the_results": {"notes": ["By their coarse meshes of k-points, the list's energies can be several meV off.", "The magnetic order is undecided, since the lowest states are too close to rank with confidence. One of them has opposed spins and no net moment, and the values are for another. The pairs that Br bridges at over 140° are Pu–Br–Pu at 5.98 Å (180°).", "This is the lowest state found from nine collinear starts. The list's distances and energies, per Pu, are from rougher runs with fewer k-points, on the structure relaxed from parallel spins. With the full k-points, and relaxed only where that promised a gain, the best other state lies 3.5 meV per Pu higher. The gap depends on the order: in r²SCAN+rVV10 and on the same k-points, another state, with opposed spins and no net moment, has a gap of 0.22 eV. The list leaves out further states, from +12.5 up."]}}